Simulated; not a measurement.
{"what": "Modifying a surface, as before an etch: OH replaced by F, on Si₀.₅Ge₀.₅(100), with OH on each dimer's Si and H on its Ge, on alternate sides of the row", "coverage": "1 exchange in the cell, which is 0.8 per nm², or 1/8 for each (1×1) cell of the unreconstructed face", "series": "The coverage changes, through 1, 2, 3 and 4 in the cell.", "method": "Plane-wave PAW DFT in our DFT code, with a smooth cutoff centred on 570 eV, a Γ-centred 3×3 mesh, a dipole correction, and Gaussian smearing of 0.02 eV, extrapolated to zero. Slabs and gases were relaxed in r²SCAN+rVV10. RPBE, rev-vdW-DF2 and HSE06 are single points on the r²SCAN+rVV10 structures and lattice, and of those only rev-vdW-DF2 has dispersion. The cell keeps the untreated lattice, so a modified layer can be strained. Energies have no zero-point, thermal or spin–orbit terms, and none is a barrier. Each slab's energy had a search for lower electronic states, spin-polarised ones included (a lighter one in HSE06). Each gas is the lowest of a few shapes, in each functional's own lowest spin, which needn't be the measured ground state.", "starting_surface": "Ge₂₈H₂₄O₄Si₂₈, over 122.5 Å². The slab was cut from the bulk crystal, with 7 atomic layers and an H-capped back. The lowest 2 layers and their H are held. The best arrangements from annealing with the learned potential PET-MAD-S were at most 0.01 eV lower in DFT. The alloy is one random arrangement, with each layer half Ge and every dimer Si–Ge, whereas Ge gathers at a real face.", "search": "Basin hopping with short anneals, on the learned potentials PET-MAD-XS and PET-MAD-S (1.6), which have no spin, tried 4,255 structures, with the added atoms on the surface, in its bonds and beneath it. The lowest structures with other added elements were also tried here, first on a learned potential. The surface's own atoms could move, but none was added or lost beyond the exchange, which fixes only the net composition. A structure didn't count if a molecule had come off (but for a hydride that hydrogen bonds hold), if two like added atoms had bonded, if one lay among the held atoms, or if it stood over 6 Å above the starting top. Nor did a plain overlayer beneath which Si and Ge had changed places, though in r²SCAN+rVV10 two such exchanges together lowered the bare face's mean reaction energies with H, F, Cl and Br by 1 to 14% (0.06 to 0.77 eV a cell). Nor did one in which another OH had come apart, though that can be downhill by itself. DFT calculated 16 of them and relaxed 4, with PET-MAD-S choosing the optimiser's steps. The lowest in this cell needn't be the real surface's form, nor one that it can reach.", "known_errors": "This kind's check against measurements passed for structures, and missed for energies and levels. In r²SCAN+rVV10, 25 bond lengths of adatoms on metals, Si and Ge were off by a mean 1.3% (0.03 Å), and the commonest site was right in all 30 layers, though for I on Ni(100) the lowest structure was a rebuilt one, and not the measured overlayer. It overbound H, O, Cl and I on metals by a mean 12% of the bond to the free atom (0.41 eV in 14 cases, against a mark of 8%), and by 28% in the four with a halogen. On those 14, rev-vdW-DF2 erred by 12% and RPBE by 5%. They take the lowest calculated coverage, which can be below the measured one. In r²SCAN+rVV10, eight changes of a work function, ionisation energy or electron affinity were off by a mean 38% (0.51 eV, against a mark of 25%), and 11 of 12 measured signs were right. The largest error was 87% (2.6 eV), for O on diamond, where the search found a rebuilt layer that the real surface needn't have. No binding energy was checked on a semiconductor. Against nine measured enthalpies of reactions among main-group gases, the bare electronic energies were off by a mean 2% (0.16 eV) in r²SCAN+rVV10, 8% in RPBE, 5% in rev-vdW-DF2 and 2% in HSE06. Against four of tungsten's fluorides, which also lack spin–orbit coupling, r²SCAN+rVV10 overbound by a mean 7% (0.9 eV). Removal energies haven't been checked against measurements, and aren't etch rates. They can jump by several eV between coverages, with how well the hole heals. Of about 1,600 whose remaining atoms another calculation also reached, a fifth were over 10% lower with the rest in its lowest known form. RPBE's removal energies can be far below the others'. In one test each on Si, TiN and HfO₂, relaxing the slabs in RPBE at its own volume raised them by 1, 5 and 19% (up to 0.65 eV), which closed under a fifth of that difference. A second search, twice as hard and from another seed, ended over 0.05 eV a cell above or below the first in 3 of 78 plain overlayers, and in 33 of 76 rebuilt layers. Those 33 differed by a median 3% of the mean reaction energy (0.04 eV), and four by over 10%. On the same structures and one k-point, VASP differed from our DFT code by a mean 0.7% in both 173 reaction energies (0.01 eV) and 100 removal energies (0.03 eV).", "lowest_structure_in_r²SCAN+rVV10": "The added atoms lie on the surface, and break none of its back bonds.", "reaction_energies_eV (negative is downhill)": [{"reaction": "OH(surface) + HF(g) → F(surface) + H₂O(g)", "mean_from_the_starting_surface": {"r²SCAN+rVV10": -0.4, "RPBE": -0.44, "rev-vdW-DF2": -0.38, "HSE06": -0.41}, "methods_on_its_sign": "they agree"}, {"reaction": "OH(surface) + 1/2 F₂(g) → F(surface) + 1/2 O₂(g) + 1/2 H₂(g)", "mean_from_the_starting_surface": {"r²SCAN+rVV10": -0.73, "RPBE": -0.77, "rev-vdW-DF2": -0.66, "HSE06": -0.7}, "methods_on_its_sign": "they agree"}], "taking_off_an_atom": {"about": "The energy to take one atom of the surface into the gas, alone or with ligands from within 5 Å. PET-MAD-S ranked up to 12 unlike atoms that have enough within that reach, mostly with only their own and the nearest others, and DFT relaxed what the easiest of those left behind. That had no further search, so each value is an upper bound on its reaction's energy in this cell. A lone atom was taken from a modified site. Bonds and moves are net changes, since a like atom can drop into the hole. Only these products were tried.", "from_this_surface": [{"leaves_as": "SiF(g)", "its_unpaired_electrons_in_r²SCAN+rVV10": 1, "energy_eV": {"r²SCAN+rVV10": 6.05, "RPBE": 4.98, "rev-vdW-DF2": 5.41, "HSE06": 5.92}, "methods_on_the_sign": "they agree", "bonds_cut": {"Ge–Si": 2, "Si–Si": 1}, "its_ligands": "It had 1 of its 1 ligand already. For this product no atom was tried with its neighbours' ligands, which could cost less.", "atoms_tried": 1, "largest_move_of_the_rest_Å": 1.38}], "from_the_starting_surface": [{"leaves_as": "Si(g)", "its_unpaired_electrons_in_r²SCAN+rVV10": 2, "energy_eV": {"r²SCAN+rVV10": 6.33, "RPBE": 5.66, "rev-vdW-DF2": 5.86, "HSE06": 6.26}, "methods_on_the_sign": "they agree", "bonds_cut": {"Si–Si": 2, "Ge–Si": 1, "Si–O": 1}, "net_bonds_gained_by_the_rest": {"Si–O": 2}, "atoms_tried": 6, "largest_move_of_the_rest_Å": 2.49}, {"leaves_as": "GeH(g)", "its_unpaired_electrons_in_r²SCAN+rVV10": 1, "energy_eV": {"r²SCAN+rVV10": 5.8, "RPBE": 4.65, "rev-vdW-DF2": 5.09, "HSE06": 5.7}, "methods_on_the_sign": "they agree", "bonds_cut": {"Ge–Ge": 2, "Ge–Si": 1}, "its_ligands": "It had 1 of its 1 ligand already. For this product no atom was tried with its neighbours' ligands, which could cost less.", "atoms_tried": 4, "largest_move_of_the_rest_Å": 1.98, "doubts": ["Some of these results are doubtful; see the notes after them."], "notes_on_the_results": {"doubts": ["It has little or no gap in r²SCAN+rVV10, and the mesh was chosen for a slab with one.", "In HSE06 the program warned of: unconfirmed state."]}}]}, "the_modified_layer": {"about": "All in r²SCAN+rVV10, as means over each group. For the surface's own atoms, two numbers are the values before and after the modification. Bonds are judged by distance. A back bond joins two of the starting surface's atoms, other than H and terminal groups, and counts as broken once it's 25% longer or another atom has gone into it. ICOHP (more negative for a stronger covalent bond, and not a bond energy) and the bond order ICOBI come from our DFT code's own, still provisional projection, and compare only between bonds of the same elements. Bader's charges are left out where their basins are in doubt. Löwdin's depend on the projection, and show only trends.", "added_atoms": [{"atoms": "1 F, bonded to 1 Si", "height_over_those_Å": 1.51, "Bader_charge_e": -0.89, "Löwdin_charge_e": -0.47, "F–Si": {"length_Å": 1.614, "ICOHP_eV": -7.97, "ICOBI": 0.65}}], "lowest_and_highest_added_atom_over_the_starting_top_Å": [-0.62, -0.62], "mean_distance_to_the_nearest_like_added_atom_Å": {"F": 11.07}, "the_surface's_atoms": [{"atoms": "1 Si, bonded to 1 F of the added atoms", "rise_Å": -0.03, "Bader_charge_e": [1.08, 1.0], "change_of_Löwdin_charge_e": 0.06, "back_bonds_an_atom": {"before": 3.0, "kept": 3.0}, "kept_back_bonds": {"to": "Ge, Si", "length_Å": [2.408, 2.403], "ICOHP_eV": [-5.35, -5.43], "ICOBI": [0.871, 0.883]}}], "broken_back_bonds_in_the_cell": 0}, "levels_eV": {"about": "The edges are the highest filled and lowest empty levels on the mesh, from the vacuum over the top face. The whole slab's are often states of its untreated back, so the upper half's take only levels with a third or more of their weight above about the starting slab's middle, and can jump by 1 eV or more as a level crosses that share. They are a thin slab's, which may be surface states, and aren't the bulk's ionisation energy or electron affinity.", "edges": {"r²SCAN+rVV10": {"before": {"whole_slab": [-4.7, -3.37], "upper_half": [-4.7, -3.37]}, "after": {"whole_slab": [-4.9, -3.58], "upper_half": [-4.9, -3.58]}}, "HSE06": {"before": {"whole_slab": [-4.96, -3.23], "upper_half": [-4.96, -3.23]}, "after": {"whole_slab": [-5.15, -3.44], "upper_half": [-5.15, -3.44]}}}, "rise_of_the_vacuum_level_over_the_held_atoms'_potential": {"r²SCAN+rVV10": 0.22, "RPBE": 0.21, "rev-vdW-DF2": 0.21, "HSE06": 0.22}}, "other_structures": {"others_that_r²SCAN+rVV10_relaxed_to_within_0.01_to_0.2_eV_a_cell": 1}, "structure": {"about": "Relaxed in r²SCAN+rVV10, in Cartesian Å, and without its 56 deepest atoms.", "cell": [[11.067, 0.0, 0.0], [0.0, 11.067, 0.0], [0.0, 0.0, 31.0]], "added": ["F 5.70 5.50 12.60"], "others": ["H 5.62 0.53 13.30", "H 10.94 10.53 13.26", "H 0.36 5.00 12.95", "O 10.81 5.71 12.75", "O 5.32 10.95 12.65", "O 0.18 0.11 12.61", "H 8.17 2.99 12.61", "H 2.83 2.53 12.57", "H 2.66 8.53 12.57", "H 8.37 8.16 12.56", "Si 10.52 6.06 11.16", "Ge 7.78 3.31 11.15", "Ge 3.25 2.18 11.14", "Si 4.98 0.44 11.13", "Ge 8.80 7.79 11.13", "Ge 2.26 8.87 11.12", "Si 6.07 5.07 11.09", "Si 0.51 10.61 11.09", "Ge 4.21 4.08 9.94", "Ge 6.82 1.42 9.94", "Ge 1.29 6.98 9.94", "Si 9.78 9.62 9.92", "Ge 9.65 4.24 9.86", "Si 6.99 6.85 9.85", "Si 4.08 9.76 9.84", "Si 1.45 1.30 9.82"]}, "run_times": ["r²SCAN+rVV10 relaxation of the starting surface in our DFT code, with other functionals' single points (84 atoms): 1,372 s on 16 vCPUs (AMD EPYC 9755).", "r²SCAN+rVV10 relaxations of a gas in our DFT code, with other functionals' single points, 8 runs (1 to 3 atoms): 29 to 1,851 s each on 8 vCPUs (AMD EPYC).", "r²SCAN+rVV10 relaxations with the treatment undone, in our DFT code (84 atoms): 667 s on 16 vCPUs (AMD EPYC).", "r²SCAN+rVV10 relaxations of the surfaces that products leave behind, in our DFT code, with other functionals' single points (82 atoms): 19,327 s on 32 vCPUs (Intel Xeon).", "HSE06 single points in our DFT code, from r²SCAN+rVV10's states, 2 runs (82 to 83 atoms): 72 to 141 s each on one H100.", "basin hopping on the learned potentials PET-MAD-XS and PET-MAD-S (1.6), 2 runs (83 atoms): 1,186 to 1,189 s each on 16 vCPUs (AMD EPYC).", "r²SCAN+rVV10 relaxations of a coverage's candidates in our DFT code, with other functionals' single points (83 atoms): 4,474 s on 16 vCPUs (Intel Xeon).", "relaxations with a learned potential, and not DFT (83 atoms): 1 s on one shared H100.", "r²SCAN+rVV10 relaxations of the surfaces that products leave behind, in our DFT code, with other functionals' single points (81 atoms): 4,359 s on 16 vCPUs (Intel Xeon)."]}